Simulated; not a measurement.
{"formula": "Ca3TeO6", "space_group": "P2_1/c", "property": "electric field gradients and quadrupole couplings", "method": {"name": "r²SCAN", "program": "dft", "known_error": "In our tests on 74 crystals, 83 quadrupole couplings of various elements lay typically 10% from the measured ones, and within 25% four times in five, though small ones can be far off."}, "notes": ["The gradients are for atoms at rest. Vzz is the tensor's principal value of largest size. A coupling is the size of eQVzz/h, for the isotope's tabulated quadrupole moment Q (Stone, IAEA, INDC(NDS)-0833, 2021). A site's number counts its element's sites in the structure's order.", "Spin–orbit coupling is left out, which can move the gradients at and beside Te. In our tests it moved some heavy elements' by next to nothing, and Bi's in Bi₂Se₃ by over half.", "The remaining notes are on the crystal's structure and ground state.", "The gap in r²SCAN is typically 20 to 30% too narrow, by our tests."], "structure": {"cell": {"a": 5.565, "b": 5.812, "c": 9.742, "beta": 124.55}, "sites": [["Ca", "2a", 0, 0, 0], ["Ca", "4e", 0.2287, 0.055, 0.745], ["Te", "2d", 0.5, 0, 0.5], ["O", "4e", 0.1689, 0.1784, 0.4505], ["O", "4e", 0.2599, 0.7258, 0.43], ["O", "4e", 0.3885, 0.0542, 0.2753]], "relaxed_in": "r²SCAN", "starting_structure": "a calculated one from the Materials Project"}, "values": {"sites": {"Ca1": {"Vzz_1e21_V_per_m2": -1.56, "asymmetry": 0.55, "isotope": "43Ca", "quadrupole_coupling_size_MHz": 1.54, "highest_NQR_line_MHz": 0.32}, "Ca2": {"Vzz_1e21_V_per_m2": -2.79, "asymmetry": 0.63, "isotope": "43Ca", "quadrupole_coupling_size_MHz": 2.76, "highest_NQR_line_MHz": 0.566}, "Te": {"Vzz_1e21_V_per_m2": -1.34, "asymmetry": 0.65}, "O1": {"Vzz_1e21_V_per_m2": 9.97, "asymmetry": 0.2, "Vzz_axis": "towards a neighbouring Te", "isotope": "17O", "quadrupole_coupling_size_MHz": 6.17, "highest_NQR_line_MHz": 1.84}, "O2": {"Vzz_1e21_V_per_m2": 10.3, "asymmetry": 0.2, "Vzz_axis": "towards a neighbouring Te", "isotope": "17O", "quadrupole_coupling_size_MHz": 6.38, "highest_NQR_line_MHz": 1.9}, "O3": {"Vzz_1e21_V_per_m2": 10.4, "asymmetry": 0.09, "Vzz_axis": "towards a neighbouring Te", "isotope": "17O", "quadrupole_coupling_size_MHz": 6.42, "highest_NQR_line_MHz": 1.92}}}, "ground_state": {"method": "r²SCAN", "program": "dft", "energy_above_hull_meV_per_atom": 0, "magnetic_order": "none"}, "notes_on_the_results": {"notes": ["By Löwdin's projections, O1's p orbital along the axis of Vzz holds 1.52 electrons, and the two across it 1.78 each on average; O2's p orbital along the axis of Vzz holds 1.51 electrons, and the two across it 1.79 each on average; O3's p orbital along the axis of Vzz holds 1.51 electrons, and the two across it 1.79 each on average. These counts move charge from anions to cations, so they compare only between sites with like neighbours, and to about 0.03 electron. They can explain a change of tens of percent in a gradient, but no smaller one."]}, "run_times": {"this_property": ["r²SCAN single point with electric field gradients (20 atoms, 150 k-points): 6 s on 16 vCPUs (AMD EPYC).", "r²SCAN single point (20 atoms, 150 k-points): 7 s on 16 vCPUs (AMD EPYC).", "Together these used 3.5 vCPU-minutes."]}}